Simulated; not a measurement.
{"formula": "Mg3RhAg2In3", "space_group": "P-62m", "property": "orbital make-up of the electronic states", "method": {"name": "r²SCAN, with Löwdin's projections of the states", "program": "our DFT code", "known_error": "In our tests on 61 crystals, our DFT code and VASP agreed within 0.05 eV on a centre and 1 point on a share nine times in ten, but another choice of orbitals often changes a share by 10 to 60% of itself, and typically moves a centre by 0.1 eV, or by 0.3 for an early metal's d and 0.7 for a metal's p."}, "notes": ["Our DFT code projects the states on free atoms' orbitals, made orthogonal by Löwdin's method, and our own script averages over energy, so counts and shares are approximate.", "A shell's centre is the mean energy of the middle 80% of its filled states, over all its element's atoms, and its marks are the means around their 10% and 90% points. Its count includes its share of the bonds, so a formally empty shell has one too.", "Energies are from the Fermi level, and states are counted down to −12 eV, or −17 for In 5s and In 5p. A shell may have gaps between its marks, so its centre is a mean and needn't be a level. Weight in a distant band can pull a mark far out, and the centre too.", "Densities of states are of both spins, and are converged to about 5%, except beside narrow peaks and in dips. Those at the Fermi level are averaged over about 0.1 eV, so beside a steep edge they take in its tail.", "The rest of the states lies in shells that aren't named, such as most elements' outer s, or in no orbital, as between the atoms. Most metals' empty p shells aren't projected on, so their neighbours' counts and shares take in part of that weight.", "These states are calculated without spin–orbit coupling, which would split In 5p."], "values": {"filled_shells": {"Rh 4d": {"electrons_per_atom": 8.6, "centre_eV": -2.28, "lower_mark_eV": -3.9, "upper_mark_eV": -1.0}, "Ag 4d": {"electrons_per_atom": 9.8, "centre_eV": -5.44, "lower_mark_eV": -5.9, "upper_mark_eV": -4.7}, "In 5s": {"electrons_per_atom": 1.4, "centre_eV": -5.89, "lower_mark_eV": -8.3, "upper_mark_eV": -1.6}, "In 5p": {"electrons_per_atom": 2.7, "centre_eV": -3.08, "lower_mark_eV": -6.5, "upper_mark_eV": -0.6}}, "states_at_the_fermi_level_per_eV_per_atom": 0.28, "mean_states_per_eV_per_atom_in_ranges_from_the_fermi_level": {"−1.5 to 0 eV": 0.41, "−0.3 to 0 eV": 0.38, "0 to 0.3 eV": 0.36, "0 to 1.5 eV": 0.3}, "shares_at_the_fermi_level_percent": {"In 5p": 44, "Rh 4d": 21, "In 5s": 8, "Ag 4d": 2, "the rest": 25}, "states_at_the_fermi_level_per_eV_per_atom_of_its_element": {"Rh 4d": 0.52, "Ag 4d": 0.026, "In 5s": 0.07, "In 5p": 0.36}}, "structure": {"cell": {"a": 7.845, "c": 3.276}, "sites": [["Mg", "3f", 0.3744, 0, 0], ["Rh", "1a", 0, 0, 0], ["Ag", "2d", "1/3", "2/3", 0.5], ["In", "3g", 0.7207, 0, 0.5]], "relaxed_in": "r²SCAN", "starting_structure": "a calculated one from the Alexandria database"}, "ground_state": {"method": "r²SCAN", "program": "our DFT code", "energy_above_hull_meV_per_atom": 18, "magnetic_order": "none"}, "notes_on_the_results": {"notes": ["Within 1.5 eV of the Fermi level the density of states, per eV and atom and averaged over about 0.1 eV, is highest (0.83) at the lower end of that range. Within 1.5 eV of the Fermi level it is lowest (0.24) at +0.80 eV."]}, "run_times": {"this_property": ["Our DFT code, r²SCAN single point with density of states (9 atoms, 396 k-points, 2,000-point k-mesh for the density of states): 22 s on 16 vCPUs (AMD EPYC)."]}}